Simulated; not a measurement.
{"formula": "FeRuIr2", "space_group": "I4/mmm", "property": "orbital make-up of the electronic states", "method": {"name": "r²SCAN, with Löwdin's projections of the states", "program": "our DFT code", "known_error": "In our tests on 61 crystals, our DFT code and VASP agreed within 0.05 eV on a centre and 1 point on a share nine times in ten, but another choice of orbitals often changes a share by 10 to 60% of itself, and typically moves a centre by 0.1 eV, or by 0.3 for an early metal's d and 0.7 for a metal's p."}, "notes": ["Our DFT code projects the states on free atoms' orbitals, made orthogonal by Löwdin's method, and our own script averages over energy, so counts and shares are approximate.", "A shell's centre is the mean energy of the middle 80% of its filled states, over all its element's atoms, and its marks are the means around their 10% and 90% points. Its count includes its share of the bonds, so a formally empty shell has one too.", "Energies are from the Fermi level, and states are counted down to −12 eV. A shell may have gaps between its marks, so its centre is a mean and needn't be a level. Weight in a distant band can pull a mark far out, and the centre too.", "Densities of states are of both spins, and are converged to about 5%, except beside narrow peaks and in dips. Those at the Fermi level are averaged over about 0.1 eV, so beside a steep edge they take in its tail.", "The rest of the states lies in shells that aren't named, such as most elements' outer s, or in no orbital, as between the atoms. Most metals' empty p shells aren't projected on, so their neighbours' counts and shares take in part of that weight.", "These states are calculated without spin–orbit coupling, which would split Ir 5d.", "The remaining notes are on the crystal's structure and ground state.", "r²SCAN puts the magnetic metals Cr, Fe and Co too low in energy beside many of their compounds, so one that has been made can seem unstable, most of all where that element is among its competing phases.", "r²SCAN can give a metal moments that are too large, or that the real one lacks, and can choose the wrong order."], "caution": "The crystal's structure or ground state is in some doubt; see the notes after the results.", "values": {"filled_shells": {"Fe 3d": {"electrons_per_atom": 6.5, "centre_eV": -3.37, "lower_mark_eV": -5.7, "upper_mark_eV": -0.9}, "Ru 4d": {"electrons_per_atom": 7.3, "centre_eV": -3.08, "lower_mark_eV": -6.0, "upper_mark_eV": -0.6}, "Ir 5d": {"electrons_per_atom": 7.9, "centre_eV": -3.58, "lower_mark_eV": -6.1, "upper_mark_eV": -0.8}}, "states_at_the_fermi_level_per_eV_per_atom": 0.87, "mean_states_per_eV_per_atom_in_ranges_from_the_fermi_level": {"−1.5 to 0 eV": 1.09, "−0.3 to 0 eV": 0.99, "0 to 0.3 eV": 0.78, "0 to 1.5 eV": 0.97}, "shares_at_the_fermi_level_percent": {"Ir 5d": 43, "Ru 4d": 31, "Fe 3d": 19, "the rest": 7}, "states_at_the_fermi_level_per_eV_per_atom_of_its_element": {"Fe 3d": 0.65, "Ru 4d": 1.09, "Ir 5d": 0.75}}, "structure": {"cell": {"a": 3.776, "c": 7.615}, "sites": [["Fe", "2a", 0, 0, 0], ["Ru", "2b", 0, 0, 0.5], ["Ir", "4d", 0, 0.5, 0.25]], "relaxed_in": "r²SCAN", "starting_structure": "a calculated one from the Alexandria database"}, "ground_state": {"method": "r²SCAN", "program": "our DFT code", "energy_above_hull_meV_per_atom": 71, "magnetic_order": "antiferromagnetic"}, "notes_on_the_results": {"notes": ["Within 1.5 eV of the Fermi level the density of states, per eV and atom and averaged over about 0.1 eV, is highest (1.33) at +1.05 eV. Within 1.5 eV of the Fermi level it is lowest (0.62) at +0.45 eV.", "The remaining notes are on the crystal's structure and ground state.", "A non-collinear magnetic order, of which none was calculated, is likely to be lower."]}, "run_times": {"this_property": ["Our DFT code, r²SCAN single point with density of states (16 atoms, 300 k-points, 1,805-point k-mesh for the density of states, spin-polarised): 3.2 min on 16 vCPUs (Intel Xeon)."]}}